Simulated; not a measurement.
{"formula": "CrZn8", "space_group": "I4/mmm", "property": "magnetocrystalline anisotropy and orbital moments", "method": {"name": "r²SCAN with spin–orbit coupling, in the projected form, by second variation, summed by tetrahedra", "program": "dft", "known_error": "On 20 ferromagnetic metals in our tests, given their measured structures and orders, it had the measured easy direction for 16 and the anisotropy constant within a factor of two for 10, but another order can reverse its sign. r²SCAN has no unique form for spins that can tilt. On 60 random magnets with small cells, in the DFT code but with smearing, older PAW data and coarser k-meshes, the spin–orbit part in its multicollinear form, which we trust less, differed from the projected form's by a median of 21%, and had the other sign for 6. In the projected form, second variation came within 10% of self-consistent runs for 56 of the 58 of those that had both."}, "notes": ["The anisotropy is for 0 K, and includes the dipolar energy. We haven't tested the orbital moments against measurements.", "The remaining notes are on the crystal's structure and ground state.", "r²SCAN puts the magnetic metals Cr, Fe and Co too low in energy beside many of their compounds, so one that has been made can seem unstable, most of all where that element is among its competing phases.", "r²SCAN can give a metal moments that are too large, or that the real one lacks, and can choose the wrong order."], "structure": {"cell": {"a": 8.143, "c": 3.841}, "sites": [["Cr", "2a", 0, 0, 0], ["Zn", "8h", 0.3315, 0.3315, 0], ["Zn", "8i", 0.3354, 0, 0]], "relaxed_in": "r²SCAN", "starting_structure": "a calculated one from the Alexandria database"}, "values": {"anisotropy_constant_MJ_per_m3": -0.019, "anisotropy_energy_meV_per_magnetic_atom": -0.015, "easy_plane_at_right_angles_to": "c", "direction_is_clear_of_the_k_point_error": true, "field_that_turns_it_out_of_the_plane_T": 0.15, "spin_magnetisation_T": 0.33, "orbital_moments_μB": {"spins along c": {"Cr": -0.015}, "spins along a": {"Cr": -0.018}}}, "ground_state": {"method": "r²SCAN", "program": "dft", "energy_above_hull_meV_per_atom": 46, "magnetic_order": "ferromagnetic"}, "notes_on_the_results": {"notes": ["Spin–orbit coupling is added to the collinear state by second variation. In r²SCAN the spin moments within atomic spheres are Cr 3.43 μB.", "The spins lie in the plane at right angles to c. Along c they cost 0.0154 meV per magnetic atom more, so K = −0.0194 MJ/m³, to within about 0.0049 from the k-points and how they are summed.", "In meV per magnetic atom, the energy along a less that along c is made of −0.042 from spin–orbit coupling in second variation with smearing, +0.001 from removing the smearing and +0.025 from the dipolar fields between the atoms (without a sample's shape). Half the change in each element's spin–orbit energy is Cr −0.015, Zn −0.026. That splits what two elements cause together equally between them, and would add up to the first part if second order were exact.", "Orbital moments are means over a site's atoms, projected on orthogonalised (Löwdin) atomic orbitals, in second variation, and positive where parallel to the atom's spin.", "As a magnet it has no easy axis, and so no magnetic hardness.", "The dipolar part is summed over the spin density of the run without spin–orbit coupling. It leaves out each atom's field on itself, taking an atom to be all the points that lie nearest to it.", "In its projected form, r²SCAN sees the spin density only along the direction that is being tested, so a tilt of the spins away from that direction has no exchange field.", "The finest k-mesh has 2,880 points. The directions' energies are summed on it by tetrahedra, which have no smearing but converge more slowly with the k-mesh. The density, the spin and orbital moments and the elements' shares have a Gaussian smearing of 0.1 eV. The PAW data and the cutoff, of 528 eV, are the defaults of the DFT code."]}, "run_times": {"this_property": ["r²SCAN single point (9 atoms, 360 k-points, spin-polarised): 50 s on 4 vCPUs (Intel Xeon).", "NumPy and SciPy, dipolar sum over the spin density: 10 s on 4 vCPUs (Intel Xeon).", "r²SCAN single point with force-theorem magnetic anisotropy, continued from the converged state (9 atoms, 360 k-points, 2,880-point k-mesh for the non-self-consistent bands, spin-polarised): 4.6 min on 4 vCPUs (Intel Xeon).", "Together these used 22 vCPU-minutes."]}}